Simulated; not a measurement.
{"formula": "CoNiZn2", "space_group": "I4/mmm", "property": "magnetic ordering temperature, exchange couplings and magnons", "method": {"name": "r²SCAN linear response, with a classical Monte Carlo", "program": "The DFT code and UppASD 6.0.2"}, "notes": ["The spins are turned slightly, with all the electrons free to relax, and the energy is mapped on E = −Σ J e·e over pairs of unit vectors, so a positive J favours parallel spins.", "The Curie–Weiss temperature is much rougher than an ordering temperature, and can have the wrong sign where couplings compete.", "A coupling's neighbours are the number of such pairs that an atom of its first site has, on average.", "The remaining notes are on the crystal's structure and ground state.", "r²SCAN puts the magnetic metals Cr, Fe and Co too low in energy beside many of their compounds, so one that has been made can seem unstable, most of all where that element is among its competing phases.", "r²SCAN can give a metal moments that are too large, or that the real one lacks, and can choose the wrong order."], "caution": "Some of these results are doubtful; see the notes after them.", "values": {"neel_temperature_K": 402, "mean_field_temperature_K": 448, "curie_weiss_temperature_K": 70, "model_keeps_the_order": true, "magnon_bandwidth_meV": 181, "fastest_magnon_speed_km_per_s": 54, "slowest_magnon_speed_km_per_s": 37, "mean_spins_with_what_they_induce_μB": {"Co": 1.81}, "chief_couplings": [{"pair": "Co–Co", "distance_Å": 3.79, "neighbours": 4, "spins": "parallel", "J_meV": 8.3}, {"pair": "Co–Co", "distance_Å": 4.27, "neighbours": 8, "spins": "opposed", "J_meV": -4.4}, {"pair": "Co–Co", "distance_Å": 5.35, "neighbours": 4, "spins": "parallel", "J_meV": 1.7}, {"pair": "Co–Co", "distance_Å": 6.65, "neighbours": 2, "spins": "parallel", "J_meV": 5.3}, {"pair": "Co–Co", "distance_Å": 6.85, "neighbours": 16, "spins": "opposed", "J_meV": -0.37}, {"pair": "Co–Co", "distance_Å": 7.57, "neighbours": 4, "spins": "parallel", "J_meV": -0.8}, {"pair": "Co–Co", "distance_Å": 7.65, "neighbours": 8, "spins": "parallel", "J_meV": 0.7}]}, "structure": {"cell": {"a": 3.786, "c": 6.649}, "sites": [["Co", "2a", 0, 0, 0], ["Ni", "2b", 0, 0, 0.5], ["Zn", "4d", 0, 0.5, 0.25]], "relaxed_in": "r²SCAN", "starting_structure": "a calculated one from the Open Quantum Materials Database"}, "ground_state": {"method": "r²SCAN", "program": "dft", "energy_above_hull_meV_per_atom": 60, "magnetic_order": "antiferromagnetic"}, "notes_on_the_results": {"notes": ["In this calculation it is a metal.", "All of one atom's couplings add up to: Co +116 meV. In such a sum each counts as positive where it favours this order. The model fades them out between 12 and 24 Å, and each sum is of the faded ones, though the chief couplings are given whole. In the model, parallel spins lie 49 meV per spin above this order, with the structure held.", "In the model this order is stable against every small turn, so no spiral, canting or other order lies lower.", "The magnons are from linear spin-wave theory without anisotropy. The higher magnons would be broadened by the electrons' spin flips.", "The response is on a k-mesh of 1,000 points, with a smearing of 0.1 eV.", "A metal's distant couplings converge slowly. In our test on 142 metals of up to 16 atoms, by the force theorem, a k-mesh 1.5 times as fine, with the couplings faded out by 36 Å, changed the mean-field temperature by a median 1%. It changed those stiffnesses and magnon speeds that we would give as values by a median 3%, and one in ten by over 14%, and it reversed the order's stability against small turns in 9 of the metals.", "The remaining notes are on the crystal's structure and ground state.", "The crystal's relaxation began in space group Fm-3m with 4 atoms in the primitive cell, and didn't keep that symmetry.", "The pattern of the opposed spins is in doubt, since the order that was lowest in rougher runs seems to lack a change of structure by which the ground state gained."]}, "run_times": {"this_property": ["r²SCAN single point (8 atoms, 150 k-points, spin-polarised, light settings): 3 s on 4 vCPUs (AMD EPYC).", "r²SCAN single point with exchange couplings (8 atoms, 1,000 k-points, spin-polarised): 14 min on 4 vCPUs (Intel Xeon).", "UppASD, classical Heisenberg Monte Carlo temperature scan with the model's ground state and spin waves (2 spins and 1,230 couplings per cell, supercells of some thousands of spins): 4.8 min on 4 vCPUs (AMD EPYC).", "Together these used 74 vCPU-minutes."]}}